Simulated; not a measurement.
{"formula": "C22H18Ag4N4O8", "space_group": "P-1", "property": "band gap under pressure", "method": {"name": "r²SCAN+rVV10, from cells of slightly less and more volume with the shape and atoms relaxed, at 0 K", "program": "dft", "known_error": "In our tests of r²SCAN on nine mostly stiff crystals without moments, the gap's dE/d ln V was on average 1.0 eV from the measured one and its dE/dP 7 meV per GPa, though a soft crystal's error per GPa can be many times that."}, "notes": ["The remaining notes are on the crystal's structure and ground state.", "r²SCAN+rVV10 puts Cu's and Ag's filled d levels too high, so such a compound's gap is typically 0.6 to 1.1 eV too narrow, and can close."], "caution": "Some of these results are doubtful; see the notes after them.", "structure": {"cell": {"a": 6.262, "b": 9.057, "c": 10.634, "alpha": 64.05, "beta": 81.54, "gamma": 83.21}, "sites": [["Ag", "2i", 0.1539, 0.133, 0.2656], ["Ag", "2i", 0.2861, 0.0095, 0.6351], ["C", "2i", 0.1874, 0.7561, 0.5206], ["C", "2i", 0.2075, 0.4034, 0.9232], ["C", "2i", 0.2279, 0.2321, 0.9368], ["C", "2i", 0.2416, 0.9515, 0.0718], ["C", "2i", 0.2576, 0.2018, 0.8174], ["C", "2i", 0.2739, 0.9218, 0.9525], ["C", "2i", 0.2998, 0.7542, 0.9579], ["C", "2i", 0.3129, 0.5412, 0.4359], ["C", "2i", 0.3563, 0.6279, 0.5092], ["C", "2i", 0.3785, 0.3262, 0.3493], ["C", "2i", 0.4518, 0.4136, 0.4261], ["O", "2i", 0.0861, 0.8378, 0.4151], ["O", "2i", 0.1588, 0.7664, 0.6368], ["O", "2i", 0.2959, 0.4111, 0.2382], ["O", "2i", 0.3934, 0.1687, 0.4047], ["N", "2i", 0.2183, 0.1039, 0.0644], ["N", "2i", 0.2797, 0.0504, 0.8249], ["H", "2i", 0.0777, 0.4752, 0.8593], ["H", "2i", 0.175, 0.7393, 0.9028], ["H", "2i", 0.1782, 0.4041, 0.0266], ["H", "2i", 0.1637, 0.5724, 0.3869], ["H", "2i", 0.2318, 0.8513, 0.1768], ["H", "2i", 0.2627, 0.3033, 0.7132], ["H", "2i", 0.2906, 0.6579, 0.0652], ["H", "2i", 0.3564, 0.4653, 0.8695], ["H", "2i", 0.4547, 0.7378, 0.901]], "relaxed_in": "r²SCAN+rVV10", "starting_structure": "a measured one from the Crystallography Open Database"}, "values": {"gap_slope_with_pressure_meV_per_GPa": -32.5, "gap_slope_with_log_volume_eV": 0.91, "least_direct_gap_slope_with_log_volume_eV": 0.88, "hydrostatic_bulk_modulus_GPa": 28.1}, "ground_state": {"method": "r²SCAN+rVV10", "program": "dft", "energy_above_hull_meV_per_atom": 245, "band_gap_eV": 1.89, "magnetic_order": "none"}, "notes_on_the_results": {"notes": ["With 2% less and more volume (steps of 0.02 in ln V), and the shape and atoms relaxed, the pressure changes by +0.60 and −0.52 GPa, which is a bulk modulus of 28.1 GPa. Each 1% of volume changes a by 0.64%, b by 0.27% and c by 0.00%, and the angles too.", "The r²SCAN+rVV10 gap changes by −18 meV when squeezed and by +18 meV when stretched, so dE/d ln V is 0.91 eV and dE/dP is −32.5 meV per GPa.", "The least direct gap changes by −16 meV when squeezed and by +19 meV when stretched, so its dE/d ln V is 0.88 eV and its dE/dP is −31.4 meV per GPa.", "A slope of under 1 eV in the volume is within the method's error, so even its sign is unsure."]}, "run_times": {"this_property": ["r²SCAN+rVV10 relaxation in a fixed cell, 11 runs (56 atoms, 80 k-points): from 33 s (2 steps) to 1.9 min (9 steps) on 16 vCPUs (AMD EPYC), summing to 14 min.", "r²SCAN+rVV10 single point with band energies, 3 runs (56 atoms, 24 k-points, bands at 82 k-points): 24 to 34 s each on 16 vCPUs (AMD EPYC), summing to 85 s.", "Together these used 4.1 vCPU-hours."]}}